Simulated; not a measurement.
{"formula": "RbPbPmCl6", "space_group": "P-31c", "property": "relaxed structure and formation energy", "method": {"name": "r²SCAN+rVV10", "program": "our DFT code"}, "notes": ["A learned potential took the relaxation's first steps, and DFT finished it. No distortion of lower symmetry was looked for, except any that an order of spins or orbitals brings, so the crystal may be unstable against one.", "The hull is built from a list of measured and predicted phases of these elements, in the same method. Most of those were relaxed by a learned potential and then loosely by DFT, which in a few left the potential's cell as it was.", "The density takes Pm's mass number as 145.", "The formation energy is relative to bcc Rb, fcc Pb, double hcp Pm and Cl₂ molecules.", "Our list of phases has no other structure of this formula, so none was compared.", "Pm is calculated as trivalent, with its 4f electrons held in the core, so their moment and levels are left out. Its PAW file is pslibrary's, regenerated with an added f projector that was set by agreement with VASP.", "Holding 4f in the core leaves false steps in formation energy from one lanthanide to the next. The energy above the hull mostly cancels these steps. A frozen 4f shell overstates the lanthanides' contraction. In our r²SCAN tests against measured cells, insulators' volumes were typically 2% too large with Pr or Nd and 1 to 2% too small with Dy to Tm, against 0.5% too large with Y, La or Lu.", "Promethium has no stable isotope, so this crystal is radioactive.", "The gap in r²SCAN+rVV10 is usually too narrow, but the 4f levels that are left out, above all Pr's and Tb's, can really lie inside a wide gap, and make the real one narrower still."], "values": {"formation_energy_eV_per_atom": -2.172, "energy_above_hull_meV_per_atom": 75, "band_gap_eV": 5.03, "gap_is_direct": false, "least_direct_gap_eV": 5.04, "density_g_per_cm3": 3.48, "volume_Å3_per_atom": 34.45, "magnetic_order_without_4f_moments": "none", "dimensions_of_bonding": 3, "is_polar": false, "nearest_neighbours_Å": {"Pm–Cl": 2.72, "Pb–Cl": 2.89, "Rb–Cl": 3.25}, "neighbours": {"Rb": "6 Cl at 3.25 Å [RbCl₆ octahedron, angles 86 to 94°]", "Pb": "6 Cl at 2.89 Å [PbCl₆ octahedron, angles 78 to 95°]", "Pm": "6 Cl at 2.72 Å [PmCl₆ octahedron, angles 84 to 95°]", "Cl": "1 Pm at 2.72 Å, 1 Pb at 2.89 Å and 1 Rb at 3.25 Å"}, "lowest_mixture_of_other_formulas": [{"formula": "RbPb2Cl5", "space_group": "P2_1/c", "share_of_atoms": 0.444, "formation_energy_eV_per_atom": -1.698, "structure_is_by_analogy": true}, {"formula": "PmCl3", "space_group": "P6_3/m", "share_of_atoms": 0.333, "formation_energy_eV_per_atom": -2.756, "structure_is_by_analogy": true}, {"formula": "Rb2PmCl5", "space_group": "Pnma", "share_of_atoms": 0.222, "formation_energy_eV_per_atom": -2.582, "structure_is_by_analogy": true}], "energy_above_that_mixture_meV_per_atom": 75}, "structure": {"cell": {"a": 7.394, "c": 13.097}, "sites": [["Rb", "2b", 0, 0, 0], ["Pb", "2c", "1/3", "2/3", 0.25], ["Pm", "2d", "2/3", "1/3", 0.25], ["Cl", "12i", 0.0165, 0.3801, 0.6315]], "relaxed_in": "r²SCAN+rVV10", "before_relaxation": {"source": "a calculated one from the Alexandria database", "space_group": "P-31c", "cell": {"a": 7.456, "c": 14.03}, "sites": [["Rb", "2b", 0, 0, 0], ["Pb", "2c", "1/3", "2/3", 0.25], ["Pm", "2d", "2/3", "1/3", 0.25], ["Cl", "12i", 0.0182, 0.3795, 0.6389]]}}, "notes_on_the_results": {"notes": ["Without spin–orbit coupling, the formation energy of a compound of Pb or Bi is probably too low.", "Through its 6 Cl, Pb shares edges with 3 Pm. Through its 6 Cl, Pm shares edges with 3 Pb. That count leaves out Rb.", "No moments survive from a start with parallel spins.", "The band gap is indirect, from a point near k = (0.28, 0.22, 0) to a point near k = (0.29, 0.23, 0.43). At their nearest, the two edges' k-points lie 0.21 Å⁻¹ apart. The least direct gap lies at a point near k = (0.29, 0.26, 0.32). The calculation leaves out spin–orbit coupling, which may narrow its gap. In our tests on 186 insulators with lead, it took 0.3 eV off the gap in the median, and up to 1.4. Here k is in the reciprocal axes of the conventional cell.", "A further run with spin–orbit coupling gave no result, since in it the electrons did not reach self-consistency."], "on_the_method": {"known_error": "On compounds with a large volume per atom in our tests, it missed measured formation enthalpies by 0.06 eV per atom and volumes by 1.7% on average. Its competing phases and elements may have used any of our builds. Put on one zero, their energies agreed within 0.13 meV per atom in nine of ten, but about one magnetic run in fifty ended in another state."}}, "run_times": {"relaxation_and_ground_state": ["The learned potential PET-OMat, first guess at the structure, which DFT may not use (18 atoms): 12 s on 4 vCPUs (AMD EPYC).", "Our DFT code, r²SCAN+rVV10 single point (18 atoms, 18 k-points, spin-polarised): 41 s on 4 vCPUs (Intel Xeon).", "Our DFT code, r²SCAN+rVV10 single point (18 atoms, 75 k-points): 8 s on 16 vCPUs (Intel Xeon).", "Our DFT code, r²SCAN+rVV10 relaxation, 2 runs (18 atoms, 18 k-points): 10 s (2 steps) and 17 s (8 steps) on 16 vCPUs (Intel Xeon).", "Our DFT code, r²SCAN+rVV10 single point with band energies, 3 runs (18 atoms, 18 k-points): from 15 s (bands at 26 k-points) to 33 s (bands at 63 k-points) on 16 vCPUs (Intel Xeon), summing to 74 s."]}}